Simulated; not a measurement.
{"formula": "TlCuSe2", "space_group": "I-42d", "property": "the band gap in LAK, TASK, mTASK or HLE17, semilocal stand-ins for a hybrid", "method": {"name": "a meta-GGA made for gaps, starting from the crystal as relaxed in r²SCAN", "program": "VASP 6.6.1", "settings": {"functional": "mTASK"}, "run_in": "mTASK", "in_general": "Each meta-GGA is self-consistent on the ground state's structure and magnetic order, without spin–orbit coupling. Against measured gaps, our mean signed errors for s–p semiconductors and for insulators over 4.5 eV were: TASK +0.1 and −0.5 eV, mTASK +0.4 and +0.5, LAK −0.2 and −2.4, HLE17 −0.3 and −1.7, and r²SCAN −0.6 and −2.5. All were low for oxides with empty d shells, and TASK averaged −0.7 in oxides and fluorides. VASP gives the levels, and our own scripts find the band edges. Any check in GPAW calls Libxc through a wrapper of our own for LAK and HLE17, and makes some of its PAW files afresh."}, "structure": {"cell": {"a": 5.891, "c": 11.845}, "sites": [["Tl", "4a", 0, 0, 0], ["Cu", "4b", 0, 0, 0.5], ["Se", "8d", 0.2961, 0.25, 0.125]], "relaxed_in": "r²SCAN", "starting_structure": "a measured one from the Crystallography Open Database"}, "values": {"band_gap_in_mTASK_in_eV": 0, "excess_of_the_least_direct_gap_over_the_band_gap_in_mTASK_in_eV": null}, "notes_on_the_results": {"notes": ["Band gap in mTASK, by VASP, on the structure that r²SCAN gave: none, or under 0.05 eV, as the valence and conduction bands touch or nearly do. The valence bands' top is at Γ, and the conduction bands' bottom at a point near k = (0, 0, 0.06). The bands cross or nearly do, for instance at Γ. It was run without spin, as the ground state has no moments, so a gap that needs moments, as a Mott insulator's does, would be missed. Here k is in the reciprocal axes of the conventional cell.", "Band gap in r²SCAN itself, by our DFT code in the ground state: none, or under 0.05 eV, as the valence and conduction bands touch or nearly do. The valence bands' top is at Γ, and the conduction bands' bottom at a point near k = (0, 0, 0.06). The bands cross or nearly do, for instance at Γ."]}, "run_times": {"this_calculation": ["VASP, mTASK ground state and band-edge search (8 atoms, 147 k-points): 13 min on 16 vCPUs (AMD EPYC)."]}}